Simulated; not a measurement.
{"formula": "Zr4AsSe5", "space_group": "C2/m", "property": "relaxed structure and formation energy", "method": {"name": "r²SCAN", "program": "dft", "known_error": "On compounds other than oxides and halides in our tests, it missed measured formation enthalpies by 0.06 eV per atom and volumes by 1.6% on average. Its competing phases and elements may have used any of our builds. Put on one zero, their energies agreed within 0.13 meV per atom in nine of ten, but about one magnetic run in fifty ended in another state."}, "notes": ["A learned potential took the relaxation's first steps, and DFT finished it. No distortion of lower symmetry was looked for, except any that an order of spins or orbitals brings, so the crystal may be unstable against one.", "The hull is built from a list of measured and predicted phases of these elements, in the same method. Most of those were relaxed by a learned potential and then loosely by DFT, which in a few left the potential's cell as it was.", "In our tests the cohesive energies of 22 transition metals missed by 0.4 eV per atom on average, and a compound carries its elements' errors in proportion.", "The states at the Fermi level are averaged over about 0.1 eV.", "A label such as Zr1 counts that element's sites, in the structure's order.", "Our list of phases has no other structure of this formula, so none was compared."], "structure": {"cell": {"a": 16.603, "b": 3.812, "c": 7.688, "beta": 101.96}, "sites": [["Zr", "4i", 0.1643, 0, 0.0801], ["Zr", "4i", 0.4986, 0, 0.7588], ["As", "2a", 0, 0, 0], ["Se", "2c", 0, 0, 0.5], ["Se", "4i", 0.331, 0, 0.1779], ["Se", "4i", 0.334, 0, 0.6728]], "relaxed_in": "r²SCAN", "before_relaxation": {"source": "a calculated one from the Alexandria database", "space_group": "C2/m", "cell": {"a": 16.624, "b": 3.811, "c": 7.749, "beta": 101.59}, "sites": [["Zr", "4i", 0.1654, 0, 0.0765], ["Zr", "4i", 0.4984, 0, 0.7592], ["As", "2a", 0, 0, 0], ["Se", "2c", 0, 0, 0.5], ["Se", "4i", 0.3311, 0, 0.1828], ["Se", "4i", 0.3339, 0, 0.6743]]}}, "values": {"formation_energy_eV_per_atom": -1.502, "energy_above_hull_meV_per_atom": 33, "cohesive_energy_eV_per_atom": 5.33, "band_gap_eV": 0.0, "states_at_fermi_level_per_eV_per_atom": 0.41, "unenhanced_sommerfeld_coefficient_mJ_per_K2_per_mol_of_atoms": 0.98, "density_g_per_cm3": 5.82, "volume_Å3_per_atom": 23.8, "magnetic_order": "none", "dimensions_of_bonding": 3, "is_polar": false, "nearest_neighbours_Å": {"Zr–As": 2.66, "Zr–Se": 2.67}, "neighbours": {"Zr1": "1 As at 2.67 Å and 5 Se (2 at 2.69, 1 at 2.71 and 2 at 2.76 Å) [ZrAsSe₅ octahedron]", "Zr2": "2 As at 2.66 Å and 4 Se (1 at 2.67, 2 at 2.76 and 1 at 2.77 Å) [ZrAs₂Se₄ octahedron]", "As": "6 Zr (4 at 2.66 and 2 at 2.67 Å)", "Se1": "4 Zr at 2.76 Å", "Se2": "4 Zr (1 at 2.71, 2 at 2.76 and 1 at 2.77 Å)", "Se3": "3 Zr (1 at 2.67 and 2 at 2.69 Å)"}, "shortest_distances_of_other_pairs_Å": {"Zr–Zr": 3.7}, "lowest_mixture_of_other_formulas": [{"formula": "Zr2Se3", "space_group": "Cc", "share_of_atoms": 0.5, "formation_energy_eV_per_atom": -1.59, "structure_is_by_analogy": true}, {"formula": "ZrSe2", "space_group": "P-3m1", "share_of_atoms": 0.3, "formation_energy_eV_per_atom": -1.577, "structure_is_from": "the Materials Project"}, {"formula": "ZrAs", "space_group": "P6_3/mmc", "share_of_atoms": 0.2, "formation_energy_eV_per_atom": -1.332, "structure_is_from": "the Materials Project"}], "energy_above_that_mixture_meV_per_atom": 33}, "notes_on_the_results": {"notes": ["Through its 1 As and 5 Se, Zr1 shares edges with 8 Zr, and corners with 2 Zr (Zr–As/Se–Zr 174 to 180°). Through its 2 As and 4 Se, Zr2 shares edges with 8 Zr, and corners with 5 Zr (Zr–As/Se–Zr 174 to 180°).", "The formation energy is relative to ω-Zr (lower in r²SCAN than its usual form), black As (not its usual form) and trigonal Se.", "No lower state came from starting with parallel or opposed spins."]}, "run_times": {"relaxation_and_ground_state": ["The learned potential PET-MAD, first guess at the structure, which DFT may not use (10 atoms): 13 s on 4 vCPUs (AMD EPYC).", "r²SCAN single point, 4 runs (10 atoms): from 15 s (36 k-points, spin-polarised) to 20 s (162 k-points, light settings) on 4 vCPUs (AMD EPYC), summing to 71 s.", "r²SCAN single point, 9 runs: from 8 s (10 atoms, 450 k-points) to 23 s (20 atoms, 96 k-points, spin-polarised, light settings) on 16 vCPUs (AMD EPYC), summing to 1.9 min.", "r²SCAN relaxation, 2 runs (10 atoms): 26 s (160 k-points, 6 steps) and 34 s (450 k-points, 5 steps) on 16 vCPUs (AMD EPYC).", "r²SCAN single point with band energies (10 atoms, 200 k-points, bands at 282 k-points): 16 s on 16 vCPUs (AMD EPYC).", "Together these used 57 vCPU-minutes."]}}